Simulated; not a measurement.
{"formula": "CaIr4Sn6", "space_group": "I-42m", "property": "plasma frequency and Fermi velocity", "method": {"name": "r²SCAN", "program": "The DFT code and BoltzTraP2 26.3.1", "known_error": "In our tests on 28 metals, its plasma frequencies missed the measured ones by 13% in the median and were mostly too high, most of all in the magnets Fe and FeSn, at 1.7 and 2.6 times the measured."}, "notes": ["BoltzTraP2 interpolated the bands from 102 irreducible k-points. The sums over the Fermi surface are at 300 K, without spin–orbit coupling. The plasma frequency is Drude's, unscreened. All electrons are taken to have one mean free path λ, which isn't calculated. Correlations that make electrons heavier are left out."], "structure": {"cell": {"a": 6.988, "c": 9.683}, "sites": [["Ca", "2a", 0, 0, 0], ["Ir", "8i", 0.1826, 0.1826, 0.4211], ["Sn", "4c", 0, 0.5, 0], ["Sn", "8i", 0.1659, 0.1659, 0.7027]], "relaxed_in": "r²SCAN", "starting_structure": "a calculated one, made by putting other elements into a structure from the Materials Project or the Crystallography Open Database and relaxing it with the learned potential PET-OMat"}, "values": {"plasma_frequency_eV": 2.98, "rms_fermi_velocity_1e5_m_per_s": 6.2, "resistivity_times_mean_free_path_1e-16_ohm_m2": 36.1, "lowest_plasma_frequency_eV": 1.73, "highest_plasma_frequency_eV": 3.44, "resistivity_times_mean_free_path_along_best_axis_1e-16_ohm_m2": 28.1, "resistivity_times_mean_free_path_along_worst_axis_1e-16_ohm_m2": 83.8}, "ground_state": {"method": "r²SCAN", "program": "dft", "energy_above_hull_meV_per_atom": 0, "magnetic_order": "none"}, "notes_on_the_results": {"notes": ["The plasma frequency is 3.44 eV in the ab plane and 1.73 along c, with a root mean square of 2.98. On their own k-mesh, these sums have 0.19 states per eV and atom at the Fermi level.", "The resistivity times λ is 28.1 × 10⁻¹⁶ Ω m² in the ab plane and 83.8 along c, with a harmonic mean of 36.1."]}, "run_times": {"this_property": ["r²SCAN single point with band energies (11 atoms, 192 k-points, bands at 40 k-points): 28 s on 4 vCPUs (AMD EPYC).", "r²SCAN single point with band energies, 2 runs (11 atoms, 192 k-points): 16 s (bands at 102 k-points) and 43 s (bands at 320 k-points) on 16 vCPUs (AMD EPYC).", "BoltzTraP2, band interpolation and Boltzmann transport, 2 runs (11 atoms, 3 bands): 6 s (102 irreducible k-points) and 7 s (40 irreducible k-points) on 4 vCPUs (AMD EPYC).", "Together these used 18 vCPU-minutes."]}}